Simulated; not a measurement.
{"formula": "CaNi4SbP2", "space_group": "P4/mmm", "property": "electric field gradients and quadrupole couplings", "method": {"name": "r²SCAN", "program": "our DFT code", "known_error": "In our tests on 74 crystals, 83 quadrupole couplings of various elements lay typically 10% from the measured ones, and within 25% four times in five, though small ones can be far off."}, "notes": ["The gradients are for atoms at rest. Vzz is the tensor's principal value of largest size. A coupling is the size of eQVzz/h, for the isotope's tabulated quadrupole moment Q (Stone, IAEA, INDC(NDS)-0833, 2021).", "Spin–orbit coupling is left out, which can move the gradients at and beside Sb. In our tests it moved some heavy elements' by next to nothing, and Bi's in Bi₂Se₃ by over half.", "The gradient at Ni is less sure than the known error says. In our repeats of gradients over 0.3 × 10²¹ V/m² that passed our other checks, our DFT code's and VASP's sizes differed by over a quarter at 17 of 48 sites of Ni and 12 of 44 of Ir, against 4% of all others."], "caution": "Some of these results are doubtful; see the notes after them.", "values": {"sites": {"Ca": {"Vzz_1e21_V_per_m2": -0.99, "asymmetry": 0.0, "isotope": "43Ca", "quadrupole_coupling_size_MHz": 0.972, "highest_NQR_line_MHz": 0.208}, "Ni": {"Vzz_1e21_V_per_m2": -2.8, "asymmetry": 0.17, "isotope": "61Ni", "quadrupole_coupling_size_MHz": 11.0, "highest_NQR_line_MHz": 5.51}, "Sb": {"Vzz_1e21_V_per_m2": 3.17, "asymmetry": 0.0, "Vzz_axis": "along c", "isotope": "121Sb", "quadrupole_coupling_size_MHz": 41.6, "highest_NQR_line_MHz": 12.5}, "P": {"Vzz_1e21_V_per_m2": 6.66, "asymmetry": 0.0}}}, "structure": {"cell": {"a": 3.926, "c": 7.708}, "sites": [["Ca", "1a", 0, 0, 0], ["Ni", "4i", 0, 0.5, 0.2911], ["Sb", "1b", 0, 0, 0.5], ["P", "2h", 0.5, 0.5, 0.1538]], "relaxed_in": "r²SCAN", "starting_structure": "a calculated one from the Alexandria database"}, "ground_state": {"method": "r²SCAN", "program": "our DFT code", "energy_above_hull_meV_per_atom": 121, "magnetic_order": "none"}, "notes_on_the_results": {"notes": ["By Löwdin's projections, Sb's p orbital along the axis of Vzz holds 1.22 electrons, and the two across it 1.27 each on average. These counts move charge from anions to cations, so they compare only between sites with like neighbours, and to about 0.03 electron. In our tests an imbalance of under 0.2 electron followed the gradient poorly.", "At Ca, Ni and P, a coarser mesh of k-points may change the gradient by up to a quarter, or by 0.04 × 10²¹ V/m² where it is small."]}, "run_times": {"this_property": ["Our DFT code, r²SCAN single point with electric field gradients (8 atoms, 3,388 k-points): 23 s on 16 vCPUs (Intel Xeon).", "Our DFT code, r²SCAN single point with electric field gradients (8 atoms, 1,536 k-points): 38 s on 4 vCPUs (Intel Xeon).", "Our DFT code, r²SCAN single point (8 atoms, 810 k-points): 38 s on 4 vCPUs (Intel Xeon).", "Together these used 11 vCPU-minutes."]}}